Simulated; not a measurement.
{"formula": "RbCuZnS2", "space_group": "Cmme", "property": "band gap", "method": {"name": "HSE06, without phonons or spin–orbit coupling, but for the values that name the coupling", "program": "dft", "known_error": "In our tests on 80 compounds of Cu or Ag, HSE06 missed the measured gap by 0.35 eV on average, and was usually too narrow."}, "notes": ["Coordinates of k are in the reciprocal axes of the conventional cell."], "values": {"band_gap_eV": 3.36, "gap_type": "indirect", "valence_top_at": "zone-boundary point k = (0, 0, 0.5)", "conduction_bottom_at": "zone-boundary point k = (0, 1, 0)", "least_direct_gap_eV": 3.42, "least_direct_gap_at": "Γ", "band_gap_with_spin_orbit_eV": 3.35}, "structure": {"cell": {"a": 5.945, "b": 13.419, "c": 5.822}, "sites": [["Rb", "4g", 0, 0.25, 0.2393], ["Cu", "4c", 0, 0, 0], ["Zn", "4b", 0.25, 0, 0.5], ["S", "8m", 0, 0.1019, 0.716]], "relaxed_in": "r²SCAN", "starting_structure": "a calculated one from the Alexandria database"}, "ground_state": {"method": "r²SCAN", "program": "dft", "energy_above_hull_meV_per_atom": 19, "band_gap_eV": 2.47, "magnetic_order": "none"}, "notes_on_the_results": {"notes": ["The gap with spin–orbit coupling is HSE06's, less the 0.01 eV that the coupling takes from the gap in r²SCAN on this structure."]}, "run_times": {"this_property": ["HSE06 single point with band energies (10 atoms, 36 k-points, bands at 4 k-points): 7 s on 16 vCPUs (AMD EPYC).", "r²SCAN+SOC single point with band energies (10 atoms, 36 k-points, with a search for the band edges over many further k-points): 5 s on 16 vCPUs (AMD EPYC).", "Together these used 3.2 vCPU-minutes.", "Of these, the runs added for a study of the band edges with spin–orbit coupling (methods run: r²SCAN+SOC) used 80 vCPU-seconds.", "A calculation may also rest on runs that weren't added for it."]}}